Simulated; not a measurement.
{"formula": "Ba2IrPdIn4", "space_group": "Amm2", "property": "relaxed structure and formation energy", "method": {"name": "r²SCAN", "program": "dft", "known_error": "On alloys and other crystals with few anions or none in our tests, it missed measured formation enthalpies by 0.05 eV per atom and volumes by 1.5% on average. Its competing phases and elements may have used one too. Put on one zero, their energies agreed within 0.13 meV per atom in nine of ten, but about one magnetic run in fifty ended in another state."}, "notes": ["A learned potential took the relaxation's first steps, and DFT finished it. No distortion of lower symmetry was looked for, except any that an order of spins or orbitals brings, so the crystal may be unstable against one.", "The values with spin–orbit coupling rest on a further run, with no atom moved. All the others leave it out.", "The hull is built from a list of measured and predicted phases of these elements, in the same method. Most of those were relaxed by a learned potential and then loosely by DFT, which in a few left the potential's cell as it was.", "In our tests the cohesive energies of 22 transition metals missed by 0.4 eV per atom on average, and a compound carries its elements' errors in proportion.", "The states at the Fermi level are averaged over about 0.1 eV.", "A label such as Ba1 counts that element's sites, in the structure's order.", "Our list of phases has no other structure of this formula, so none was compared."], "structure": {"cell": {"a": 8.05, "b": 4.556, "c": 11.653}, "sites": [["Ba", "2a", 0, 0, 0], ["Ba", "2b", 0.5, 0, 0.0989], ["Ir", "2a", 0, 0, 0.2674], ["Pd", "2b", 0.5, 0, 0.8283], ["In", "4c", 0.1899, 0, 0.718], ["In", "4c", 0.3033, 0, 0.3824]], "relaxed_in": "r²SCAN", "before_relaxation": {"source": "a calculated one from the Open Quantum Materials Database", "space_group": "Amm2", "cell": {"a": 8.161, "b": 4.547, "c": 11.674}, "sites": [["Ba", "2a", 0, 0, 0], ["Ba", "2b", 0.5, 0, 0.108], ["Ir", "2a", 0, 0, 0.2737], ["Pd", "2b", 0.5, 0, 0.833], ["In", "4c", 0.1909, 0, 0.7178], ["In", "4c", 0.3022, 0, 0.3917]]}}, "values": {"formation_energy_eV_per_atom": -0.594, "energy_above_hull_meV_per_atom": 0, "cohesive_energy_eV_per_atom": 3.71, "band_gap_eV": 0.0, "states_at_fermi_level_per_eV_per_atom": 0.46, "unenhanced_sommerfeld_coefficient_mJ_per_K2_per_mol_of_atoms": 1.08, "density_g_per_cm3": 8.02, "volume_Å3_per_atom": 26.71, "magnetic_order": "none", "formation_energy_with_spin_orbit_eV_per_atom": -0.591, "band_gap_with_spin_orbit_eV": 0.0, "states_at_fermi_level_with_spin_orbit_per_eV_per_atom": 0.46, "dimensions_of_bonding": 3, "is_polar": true, "nearest_neighbours_Å": {"Ir–In": 2.78, "Pd–In": 2.81, "Ba–Ir": 3.12, "Ba–Pd": 3.15}, "neighbours": {"Ba1": "3 Ir (1 at 3.12 and 2 at 3.54 Å) and 10 In (4 at 3.61, 2 at 3.62 and 4 at 3.74 Å)", "Ba2": "3 Pd (1 at 3.15 and 2 at 3.51 Å) and 10 In (4 at 3.65, 2 at 3.66 and 4 at 3.75 Å)", "Ir": "6 In (2 at 2.78 and 4 at 2.80 Å) and 3 Ba (1 at 3.12 and 2 at 3.54 Å)", "Pd": "6 In (2 at 2.81 and 4 at 2.85 Å) and 3 Ba (1 at 3.15 and 2 at 3.51 Å)", "In1": "2 Ir at 2.80 Å, 1 Pd at 2.81 Å, 3 In (1 at 3.06 and 2 at 3.11 Å) and 5 Ba (1 at 3.62, 2 at 3.65 and 2 at 3.74 Å)", "In2": "1 Ir at 2.78 Å, 2 Pd at 2.85 Å, 3 In (2 at 3.11 and 1 at 3.17 Å) and 5 Ba (2 at 3.61, 1 at 3.66 and 2 at 3.75 Å)"}, "lowest_mixture_of_other_formulas": [{"formula": "BaIrIn2", "space_group": "Cmcm", "share_of_atoms": 0.5, "formation_energy_eV_per_atom": -0.503, "structure_is_from": "the Materials Project"}, {"formula": "BaPdIn2", "space_group": "Cmcm", "share_of_atoms": 0.5, "formation_energy_eV_per_atom": -0.685, "structure_is_from": "the Materials Project"}], "energy_above_that_mixture_meV_per_atom": 0}, "notes_on_the_results": {"notes": ["The formation energy is relative to bcc Ba, fcc Ir, fcc Pd (ferromagnetic in r²SCAN, unlike the real metal; the moments lower it by about 10 meV per atom) and tetragonal In.", "No lower state came from starting with parallel or opposed spins."]}, "run_times": {"relaxation_and_ground_state": ["The learned potential PET-MAD, first guess at the structure, which DFT may not use (8 atoms): 20 s on 4 vCPUs (Intel Xeon).", "r²SCAN single point, 6 runs (8 atoms): from 14 s (192 k-points, light settings) to 36 s (480 k-points) on 4 vCPUs (AMD EPYC), summing to 2.2 min.", "r²SCAN single point, 4 runs (16 atoms, 96 k-points, spin-polarised, light settings): 27 to 33 s each on 16 vCPUs (AMD EPYC), summing to 1.9 min.", "r²SCAN relaxation, 2 runs (8 atoms, 5 steps): 15 s (240 k-points) and 31 s (480 k-points) on 16 vCPUs (AMD EPYC).", "r²SCAN single point with band energies (8 atoms, 240 k-points, bands at 172 k-points): 22 s on 16 vCPUs (AMD EPYC).", "r²SCAN single point with density of states (8 atoms, 96 k-points, 768-point k-mesh for the density of states): 44 s on 4 vCPUs (AMD EPYC).", "r²SCAN+SOC single point with density of states (8 atoms, 96 k-points, 768-point k-mesh for the density of states): 50 s on 16 vCPUs (AMD EPYC).", "Together these used 76 vCPU-minutes."]}}